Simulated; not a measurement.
{"formula": "Ir3Zn2", "space_group": "R-3m", "property": "electric field gradients and quadrupole couplings", "method": {"name": "r²SCAN", "program": "dft", "known_error": "These runs use's own PAW data, which differ from the ground state's."}, "notes": ["The gradients are for atoms at rest. Vzz is the tensor's principal value of largest size. A coupling is the size of eQVzz/h, for the isotope's tabulated quadrupole moment Q (Stone, IAEA, INDC(NDS)-0833, 2021). A site's number counts its element's sites in the structure's order.", "Spin–orbit coupling is left out, which can move the gradients at and beside Ir. In our tests it moved some heavy elements' by next to nothing, and Bi's in Bi₂Se₃ by over half."], "caution": "Some of these results are doubtful; see the notes after them.", "values": {"sites": {"Ir1": {"Vzz_1e21_V_per_m2": 8.41, "asymmetry": 0.0, "Vzz_axis": "along c", "isotope": "191Ir", "quadrupole_coupling_size_MHz": 166, "highest_NQR_line_MHz": 82.9}, "Ir2": {"Vzz_1e21_V_per_m2": -3.64, "asymmetry": 0.0, "Vzz_axis": "along c", "isotope": "191Ir", "quadrupole_coupling_size_MHz": 71.8, "highest_NQR_line_MHz": 35.9}, "Zn": {"Vzz_1e21_V_per_m2": -7.27, "asymmetry": 0.0, "isotope": "67Zn", "quadrupole_coupling_size_MHz": 21.4, "highest_NQR_line_MHz": 6.43}}}, "structure": {"cell": {"a": 2.746, "c": 31.96}, "sites": [["Ir", "3a", 0, 0, 0], ["Ir", "6c", 0, 0, 0.2008], ["Zn", "6c", 0, 0, 0.3995]], "relaxed_in": "r²SCAN", "starting_structure": "a calculated one from the Alexandria database"}, "ground_state": {"method": "r²SCAN", "program": "dft", "energy_above_hull_meV_per_atom": 50, "magnetic_order": "none"}, "notes_on_the_results": {"notes": ["At Ir1, a coarser mesh of k-points changes the gradient by 10%.", "At Ir2, a coarser mesh of k-points changes the gradient by 7%.", "By Löwdin's projections in the DFT code, Ir1's d orbitals hold 8.25 electrons, and dxy + dx²−y² − (dxz + dyz)/2 − dz² is −0.48, with z along the axis of Vzz; Ir2's d orbitals hold 8.05 electrons, and dxy + dx²−y² − (dxz + dyz)/2 − dz² is −0.19, with z along the axis of Vzz. These counts move charge from anions to cations, so they compare only between sites with like neighbours, and to about 0.03 electron. A positive imbalance makes Vzz more positive, but uneven p orbitals, which aren't counted, often outweigh it.", "The gradient at Ir1 and Ir2 is less sure than the known error says.", "At Zn, a coarser mesh of k-points may change the gradient by up to a quarter, or by 0.04 × 10²¹ V/m² where it is small."]}, "run_times": {"this_property": ["r²SCAN single point with electric field gradients (5 atoms, 6,534 k-points): 1.8 min on 4 vCPUs (Intel Xeon).", "r²SCAN single point with electric field gradients on a coarser k-mesh as a check (5 atoms, 2,738 k-points): 12 s on 4 vCPUs (Intel Xeon).", "r²SCAN single point (5 atoms, 1,568 k-points): 17 s on 4 vCPUs (AMD EPYC).", "Together these used 9.3 vCPU-minutes."]}}